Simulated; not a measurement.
{"formula": "Sr3AcMn2O8", "space_group": "Amm2", "property": "magnetocrystalline anisotropy and orbital moments", "method": {"name": "r²SCAN with spin–orbit coupling, by second variation with a local stand-in for r²SCAN's exchange–correlation kernel in the spins' response", "program": "dft", "known_error": "On 20 ferromagnetic metals in our tests, given their measured structures and orders, it had the measured easy direction for 15 and the anisotropy constant within a factor of two for 10, but another order can reverse its sign."}, "notes": ["These values belong to the calculated collinear order, which may well not be the real one, and another order would have others.", "The finest k-mesh has 2,048 points, with 111 empty bands and a smearing of 0.1 eV.", "An element's sites are numbered as they come in the structure.", "The remaining notes are on the crystal's structure and ground state.", "r²SCAN+U can choose the wrong magnetic order, or give one to a crystal that really has none."], "caution": "The crystal's structure or ground state is in some doubt; see the notes after the results.", "structure": {"cell": {"a": 5.505, "b": 5.51, "c": 12.492}, "sites": [["Sr", "2a", 0, 0, 0], ["Sr", "2a", 0, 0, 0.281], ["Sr", "2b", 0.5, 0, 0.497], ["Mn", "2a", 0, 0, 0.6355], ["Mn", "2b", 0.5, 0, 0.1371], ["Ac", "2b", 0.5, 0, 0.7817], ["O", "2a", 0, 0, 0.4813], ["O", "2a", 0, 0, 0.7977], ["O", "2b", 0.5, 0, 0.2971], ["O", "2b", 0.5, 0, 0.9798], ["O", "8f", 0.2524, 0.2488, 0.6398]], "relaxed_in": "r²SCAN+U (U = 1.7 eV on Mn)", "starting_structure": "a guess, made by putting other elements into another crystal's structure, and relaxing or resizing it with learned potentials"}, "values": {"anisotropy_constant_MJ_per_m3": null}, "ground_state": {"method": "r²SCAN+U", "program": "dft", "energy_above_hull_meV_per_atom": 0, "magnetic_order": "ferromagnetic", "kind_of_order_is_decided_in_this_method": false}, "notes_on_the_results": {"notes": ["None of the figures below is given as a value, since it is an oxide or a halide that comes out as a metal, which is often false and then spoils the anisotropy.", "Spin–orbit coupling is added to the collinear state by second variation. In r²SCAN the spin moments within atomic spheres are Mn1 2.97, Mn2 2.98, O5 0.04 μB. This calculation leaves out the U, so its moments and gap differ from the ground state's. The net spin moment gives μ₀M = 0.43 T.", "The easiest direction comes out as a. Spins along b cost 0.0023 meV per magnetic atom more, and along c, the hardest, 0.3201. The barrier between the first two is K = 0.004 MJ/m³.", "Orbital moments within atomic spheres, in second variation, with the spins along a and then along b, and positive where parallel to the atom's spin: Mn1 −0.014 and −0.015; Mn2 −0.018 and −0.017 μB.", "The remaining notes are on the crystal's structure and ground state.", "The magnetic order is undecided, since the lowest states are too close to rank with confidence.", "The crystal comes out as a metal with its U, which suits insulators: a U favours moments, and an order of charges or orbitals that would open a gap can be missed."]}, "run_times": {"this_property": ["r²SCAN single point with force-theorem magnetic anisotropy, 2 runs (14 atoms, 256 k-points, spin-polarised): 2.9 min and 12 min (2,048-point k-mesh for the non-self-consistent bands) on 16 vCPUs (Intel Xeon).", "pymatgen, Ewald sums of magnetic dipoles: 1 s on 4 vCPUs (AMD EPYC).", "Together these used 3.9 vCPU-hours."]}}